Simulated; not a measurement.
{"what": "the O 1s and Si 2p XPS lines at a defect", "defect": "a vacancy of O", "passivant": "2 H", "place": "0.9 Å into the amorphous SiO₂ from interface 1, the Si face, (0001), of 4H-SiC under SiO₂", "stack": "SiO₂ on the polar faces of 4H-SiC", "series": ["XPS lines: the passivants of one O vacancy (at O253, a vacancy of O) in a stack of SiO₂ on the polar faces of 4H-SiC, by the passivant"], "model": "The clean cell has 282 atoms and is 11.1 × 11.1 Å in the plane. It repeats 15 Å of 4H-SiC and 11 Å of amorphous SiO₂, with no vacuum. In the plane the 4H-SiC has r²SCAN's lattice constant (a = 3.078 Å). The film is one small, fully bonded network of about 2.2 g/cm³, which stands in for the glass. Interface 1 has 11 Si–O bonds to the film, with one C adatom on three Si. Interface 2 has eight C–Si and three C–O bonds to the film. The cell is one of 48 networks that were annealed by switching bonds under a model of springs, with eight H atoms on chosen sorts of site. The learned potential PET-MAD relaxed the lowest, and r²SCAN chose among eight for a low energy, a clean gap, a small field in the channel and a usual density. The cell was aged until 47 anneals and pushes with PET-MAD proposed nothing that r²SCAN put 0.01 eV lower. r²SCAN then relaxed its atoms and its period. A real interface has many local structures, and this is only one.", "method": "XPS binding energies by ΔSCF in VASP 6.6.1, with plane waves to 420 eV and PAW potentials, in the screened hybrid HSE06, the meta-GGA r²SCAN and the GGA PBEsol, each self-consistent. A binding energy is the total energy with one core electron taken from one atom, less the ground state's, with the atoms held. The valence electrons relax about the hole. The hole is spherical and has no spin, and the other core electrons are frozen, so there are no multiplets, spin–orbit splittings, satellites or widths. The structures were relaxed beforehand in our DFT code's HSE06. The runs have the one k-point (¼, ¼, ¼). The electron leaves the cell, and the hole's periodic images are removed by this study's own solution of Komsa and Pasquarello's model, with the layers' calculated optical permittivities. That leaves a lone hole at its nearest interface, with the thick layer on each side going on for ever, and with any layer of under 8.5 Å between them as it is. No layer has free carriers. The defect has the lowest form that a search found near its site, from starts that were built by rule or proposed by learned potentials. It's named as it was built, and its bonds show what it became. Only a few of the added and near atoms have a hole. Most near ones were picked for a bond to an added atom or for the largest change of their potential in our DFT code, so they aren't typical. Each charge has the spin that a search for lower electronic states found in our DFT code, and keeps it with the hole. Of the charges that stayed at the defect, those given are up to three that HSE06 has lowest as the Fermi level crosses the gap of 4H-SiC, with the one at its top, and the neutral one of a bare O vacancy. None under −4 was tried, and those over +4 only for some impurities and added protons. The defect's own images are removed by that model too, with static permittivities, and its cell is lined up with the clean stack at the far atoms. The PAW files are C, H, O and Si_GW. VASP's warning from BRMIX comes once, as a charged cell's run starts from neutral atoms' densities, and is harmless there. Where mixing didn't settle, a run went on by direct minimisation, and any error from FEXCP is that first try's.", "known_errors": "Against measurements, this study's HSE06 values (r²SCAN's at metals) were off on average by 0.32 eV (28.4%) in 55 shifts of atoms at interfaces or defects (with the right sign in 50 of the 51 of 0.3 eV or more), 0.33 eV (12.1%) in 16 shifts between layers (with the right sign in 16 of the 16 of 0.3 eV or more) and 0.42 eV (42% of a typical shift of 1 eV) in 38 lines counted from another element's or from a metal's Fermi level. Our marks are 25% with nine right signs in ten for each of the first two groups, and 0.5 eV for the third. By those, the first misses. Without GeO₂'s values, whose miss led us to change Ge's PAW file, the first group was 0.29 eV (26.6%) off, and the first misses. 49 more measured values have no calculated one. A measured peak's assignment to a bonding is itself often inferred, and some were measured on another shell, as Ga's and Ge's 3d. Of the shifts in the first two groups, O's 12 were 0.50 eV (32.1%) off; Si's 36 were 0.20 eV (10.8%) off. As a test of the frozen core, HSE06's shifts between gas molecules were set against all-electron ΔSCF in PySCF: O 1s was, on average over 15 shifts, 0.02 eV (1%) off; Si 2p was, on average over 5 shifts, 0.26 eV (12%) too large. In r²SCAN, a cell of twice the area moved six shifts in three clean stacks by up to 0.04 eV (4% of a shift of 1 eV), and a 4 × 4 mesh of k-points by up to 0.01. A shift between two layers includes this model's interface dipole. Its error can only be judged from the band offsets, which have the functional's own error too. In our DFT code's HSE06 its barrier for holes from 4H-SiC into amorphous SiO₂, at its (0001) face, is 0.64 eV (23%) under the median of 4 laboratories' measurements, which span 1.1 eV. Over this study's defects the size checks average 0.02, 0.03 and 0.07 eV at charges 0, ±1 and ±2 (about 9, 3 and 6% of the initial-state changes), though far-reaching forms have none. At ±3 and ±4, where few have one, the correction for the defect's images averages 0.4 eV (25%). No higher charge has one, so those are the least sure. ", "notes": ["With the defect in charge +2, the passivant has left the defect's own atoms, and bonds to Si176 and O232."], "conventions": "A shift is positive where the binding energy is higher, and counts from a layer's mean line in the clean stack: O 1s from that of the amorphous SiO₂ and Si 2p from that of the 4H-SiC. A mean line is that of the layer's regular inner atoms, with their mean initial state and the mean screening of up to three of them. A shift's initial-state part is that of the core's Kohn–Sham level in the ground state, and its final-state part is the rest, which comes from how the hole is screened. Each binding energy is calculated as a difference from the same line in a gas, and put on an absolute scale by the measured O 1s at 539.9 eV in H₂O (as given in Huang, J. Chem. Theory Comput., 20, 7990, 2024) and Si 2p at 107.3 eV in SiH₄ (as given in Ozaki, arXiv:1607.05544, 2016). A shift uses no measured value. The valence edge of 4H-SiC is its bulk's, at the layer's middle in the clean stack, in each functional's own bands, and a crystal's includes spin–orbit coupling. Its distance from this cell's last filled level is our DFT code's, with r²SCAN's for PBEsol. A measurement from the Fermi level is higher by that level's height over the edge. An IAO charge is an atom's charge in our DFT code's intrinsic atomic orbitals, in HSE06, without the hole. Atoms keep their numbers in the clean stack. A depth counts from the plane that divides two layers, which an interface's own atoms can lie on either side of. Interface 1 is the Si face, (0001), of 4H-SiC under SiO₂. Interface 2 is the C face, (000-1), of 4H-SiC under SiO₂. Added atoms follow the last. A change is an atom's binding energy with the defect, less its own in the clean stack. Places in Å count from the defect's centre, with z across the layers.", "mean_lines_of_the_clean_stack": [{"line": "Si 2p", "layer": "4H-SiC", "inner_atoms": 60, "of_which_a_hole_counts_in_the_mean": 1, "shift_eV": "the zero", "Si 2p binding energy from the valence edge of 4H-SiC, eV": {"HSE06": 99.22, "r²SCAN": 99.57, "PBEsol": 99.78}, "standard_deviation_of_their_initial_state_shifts_in_PBEsol_eV": 0.14, "slope_of_the_layer's_initial_state_shifts_along_z_in_PBEsol_eV_per_nm": -0.16, "part of the line that is screening by the other layers, in the continuum model, eV": 0.04}, {"line": "Si 2p", "layer": "amorphous SiO₂", "inner_atoms": 13, "of_which_a_hole_counts_in_the_mean": 3, "shift_eV": {"HSE06": 2.51, "r²SCAN": 2.57, "PBEsol": 2.38}, "Si 2p binding energy from the valence edge of 4H-SiC, eV": {"HSE06": 101.73, "r²SCAN": 102.15, "PBEsol": 102.16}, "standard_deviation_of_their_initial_state_shifts_in_PBEsol_eV": 0.21, "slope_of_the_layer's_initial_state_shifts_along_z_in_PBEsol_eV_per_nm": 0.25, "part of the line that is screening by the other layers, in the continuum model, eV": -0.19}, {"line": "O 1s", "layer": "amorphous SiO₂", "inner_atoms": 29, "of_which_a_hole_counts_in_the_mean": 3, "shift_eV": "the zero", "O 1s binding energy from the valence edge of 4H-SiC, eV": {"HSE06": 530.75, "r²SCAN": 531.24, "PBEsol": 531.48}, "standard_deviation_of_their_initial_state_shifts_in_PBEsol_eV": 0.14, "slope_of_the_layer's_initial_state_shifts_along_z_in_PBEsol_eV_per_nm": 0.25, "part of the line that is screening by the other layers, in the continuum model, eV": -0.17}], "the_same_atoms_in_the_clean_stack": [{"atom": "O232", "place": "3.1 Å into the amorphous SiO₂ from interface 1", "bonds_angstrom": {"Si199": 1.623, "Si215": 1.625}, "bond_angles_degrees": [134], "iao_charge": -0.92, "O 1s shift, eV": {"HSE06": -0.23, "r²SCAN": -0.22, "PBEsol": -0.25}, "parts_of_PBEsol's_shift_eV": {"initial_state": -0.08, "final_state": -0.17}}, {"atom": "Si215", "place": "2.5 Å into the amorphous SiO₂ from interface 1", "bonds_angstrom": {"O253": 1.6, "O278": 1.611, "O250": 1.624, "O232": 1.625}, "iao_charge": 1.83, "Si 2p shift, eV": {"HSE06": 2.32, "r²SCAN": 2.39, "PBEsol": 2.16}, "parts_of_PBEsol's_shift_eV": {"initial_state": 0.77, "final_state": 1.39}}, {"atom": "Si169", "place": "0.7 Å into the 4H-SiC from interface 1", "bonds_angstrom": {"O253": 1.62, "C164": 1.89, "C162": 1.891, "C157": 1.897}, "iao_charge": 1.29, "Si 2p shift, eV": {"HSE06": 0.64, "r²SCAN": 0.65, "PBEsol": 0.58}, "parts_of_PBEsol's_shift_eV": {"initial_state": 0.25, "final_state": 0.33}}], "with_the_defect": [{"charge": "+2", "net_spin_moment_mu_B": 0, "Fermi levels at which our DFT code's HSE06 has it lowest of the charges that stayed at the defect, in eV over the valence edge of 4H-SiC where that layer comes nearest, in a gap of 3.13 eV": [0.0, 1.06], "place": "1.2 Å into the amorphous SiO₂ from interface 1", "new_bonds_angstrom": {"C160–C181": 1.73, "Si169–Si215": 2.59, "Si176–H284": 1.48, "O232–H283": 1.02}, "broken_bonds_angstrom": {"Si176–C181": 2.75}, "atoms_with_a_hole": [{"atom": "O232", "which": "bonded to the added H", "place": "2.7 Å into the amorphous SiO₂ from interface 1", "bonds_angstrom": {"H283": 1.017, "Si199": 1.757, "Si215": 1.81}, "bond_angles_degrees": [112, 120, 128], "iao_charge": -0.76, "O 1s shift, eV": {"HSE06": 2.64, "r²SCAN": 2.61, "PBEsol": 2.39}, "parts_of_PBEsol's_shift_eV": {"initial_state": 2.9, "final_state": -0.51}, "change_eV": {"HSE06": 2.87, "r²SCAN": 2.83, "PBEsol": 2.64}, "parts_of_PBEsol's_change_eV": {"initial_state": 2.98, "final_state": -0.34}}, {"atom": "Si215", "which": "2.2 Å from the defect's centre", "place": "2.0 Å into the amorphous SiO₂ from interface 1", "bonds_angstrom": {"O278": 1.608, "O250": 1.618, "O232": 1.81, "Si169": 2.586}, "iao_charge": 1.36, "Si 2p shift, eV": {"HSE06": 3.11, "r²SCAN": 3.08, "PBEsol": 2.85}, "parts_of_PBEsol's_shift_eV": {"initial_state": 2.34, "final_state": 0.51}, "change_eV": {"HSE06": 0.79, "r²SCAN": 0.69, "PBEsol": 0.69}, "parts_of_PBEsol's_change_eV": {"initial_state": 1.57, "final_state": -0.88}}, {"atom": "Si169", "which": "2.8 Å from the defect's centre", "place": "0.5 Å into the 4H-SiC from interface 1", "bonds_angstrom": {"C162": 1.904, "C164": 1.904, "C157": 1.913, "Si215": 2.586}, "iao_charge": 0.78, "Si 2p shift, eV": {"HSE06": 1.27, "r²SCAN": 1.2, "PBEsol": 1.14}, "parts_of_PBEsol's_shift_eV": {"initial_state": 1.22, "final_state": -0.08}, "change_eV": {"HSE06": 0.63, "r²SCAN": 0.55, "PBEsol": 0.56}, "parts_of_PBEsol's_change_eV": {"initial_state": 0.97, "final_state": -0.41}}], "near_atoms_angstrom": {"O230": [-0.24, 1.17, -0.28], "O232": [-1.02, -1.09, 1.5], "Si215": [0.45, -1.93, 0.85], "O278": [1.57, -0.88, 1.32], "H283": [-1.81, -1.15, 0.86], "Si205": [-0.65, 2.46, 0.63], "Si169": [0.37, -2.11, -1.73], "O238": [-2.86, -1.46, -0.21], "Si199": [-1.24, -0.34, 3.07], "O224": [0.41, 2.87, 1.76], "H182": [2.86, 1.96, -0.22], "H284": [1.54, 3.24, -0.57], "C158": [-0.08, 2.6, -2.65], "O250": [0.49, -3.31, 1.7], "C162": [-1.34, -2.63, -2.36], "C181": [3.4, 1.43, -0.99], "O257": [-1.12, 3.66, -0.35], "Si176": [1.57, 3.18, -2.05], "C160": [2.85, 1.9, -2.56], "Si219": [-4.33, -2.0, 0.37], "C163": [2.07, 4.84, -2.65]}, "PBEsol's initial-state changes of the near atoms' lines, with no hole, eV": {"O230 1s": 0.97, "O232 1s": 2.98, "Si215 2p": 1.57, "O278 1s": 1.29, "Si205 2p": 0.8, "Si169 2p": 0.97, "O238 1s": 1.67, "Si199 2p": 1.61, "O224 1s": 0.77, "C158 1s": 0.5, "O250 1s": 1.2, "C162 1s": 1.02, "C181 1s": 1.49, "O257 1s": 0.65, "Si176 2p": 0.46, "C160 1s": 3.19, "Si219 2p": 0.99, "C163 1s": 0.32}}, {"charge": "0", "net_spin_moment_mu_B": 0, "Fermi levels at which our DFT code's HSE06 has it lowest of the charges that stayed at the defect, in eV over the valence edge of 4H-SiC where that layer comes nearest, in a gap of 3.13 eV": [1.07, 3.13], "place": "1.0 Å into the amorphous SiO₂ from interface 1", "new_bonds_angstrom": {"Si169–H284": 1.45, "Si215–H283": 1.44}, "atoms_with_a_hole": [{"atom": "O232", "which": "3.1 Å from the defect's centre", "place": "3.6 Å into the amorphous SiO₂ from interface 1", "bonds_angstrom": {"Si199": 1.598, "Si215": 1.608}, "bond_angles_degrees": [150], "iao_charge": -0.93, "O 1s shift, eV": {"HSE06": -0.39, "r²SCAN": -0.36, "PBEsol": -0.4}, "parts_of_PBEsol's_shift_eV": {"initial_state": -0.23, "final_state": -0.17}, "change_eV": {"HSE06": -0.16, "r²SCAN": -0.15, "PBEsol": -0.15}, "parts_of_PBEsol's_change_eV": {"initial_state": -0.15, "final_state": 0.0}}, {"atom": "Si215", "which": "bonded to the added H", "place": "2.6 Å into the amorphous SiO₂ from interface 1", "bonds_angstrom": {"H283": 1.438, "O232": 1.608, "O278": 1.619, "O250": 1.638}, "iao_charge": 1.57, "Si 2p shift, eV": {"HSE06": 1.47, "r²SCAN": 1.53, "PBEsol": 1.35}, "parts_of_PBEsol's_shift_eV": {"initial_state": 0.12, "final_state": 1.23}, "change_eV": {"HSE06": -0.85, "r²SCAN": -0.86, "PBEsol": -0.81}, "parts_of_PBEsol's_change_eV": {"initial_state": -0.65, "final_state": -0.16}}, {"atom": "Si169", "which": "bonded to the added H", "place": "0.8 Å into the 4H-SiC from interface 1", "bonds_angstrom": {"H284": 1.455, "C164": 1.872, "C157": 1.907, "C162": 1.915}, "iao_charge": 0.91, "Si 2p shift, eV": {"HSE06": -0.18, "r²SCAN": -0.18, "PBEsol": -0.2}, "parts_of_PBEsol's_shift_eV": {"initial_state": -0.36, "final_state": 0.16}, "change_eV": {"HSE06": -0.82, "r²SCAN": -0.83, "PBEsol": -0.78}, "parts_of_PBEsol's_change_eV": {"initial_state": -0.61, "final_state": -0.17}}], "near_atoms_angstrom": {"H284": [0.68, -0.45, -0.34], "H283": [-0.75, 0.59, 0.39], "Si215": [-0.06, 0.41, 1.64], "Si169": [0.33, -0.24, -1.74], "O250": [0.35, -1.15, 1.92], "O278": [1.25, 1.36, 1.74], "C162": [-1.47, -0.72, -2.19], "C157": [0.69, 1.56, -2.25], "O232": [-1.2, 0.89, 2.67], "O238": [-3.04, 0.44, -0.03], "O230": [-0.46, 3.04, -0.03], "C164": [1.56, -1.48, -2.43], "Si167": [-2.78, 0.54, -1.66], "Si170": [-0.6, 2.8, -1.67], "O234": [3.22, -1.17, -0.14], "O222": [1.47, -3.12, -0.09], "O241": [-2.2, -2.74, 0.03], "Si174": [-1.95, -2.49, -1.59], "Si180": [3.23, -0.94, -1.77], "Si177": [1.16, -3.18, -1.72], "Si194": [2.97, -2.67, 0.45]}, "PBEsol's initial-state changes of the near atoms' lines, with no hole, eV": {"Si215 2p": -0.65, "Si169 2p": -0.61, "O250 1s": -0.03, "O278 1s": 0.05, "C162 1s": 0.27, "C157 1s": 0.15, "O232 1s": -0.15, "O238 1s": 0.04, "O230 1s": 0.04, "C164 1s": -0.26, "Si167 2p": 0.08, "Si170 2p": 0.08, "O234 1s": -0.04, "O222 1s": 0.01, "O241 1s": 0.04, "Si174 2p": 0.02, "Si180 2p": -0.07, "Si177 2p": -0.04, "Si194 2p": -0.01}}], "agreement_of_the_functionals_on_the_changes": {"margin": 0.1, "all methods": {"on_each_atom's_sign": {"agree": 6, "disagree": 0}, "on_each_pair's_order": {"agree": 14, "disagree": 0, "too_close_to_tell": 1}}, "r²SCAN against HSE06": {"on_each_atom's_sign": {"agree": 6, "disagree": 0}, "on_each_pair's_order": {"agree": 14, "disagree": 0, "too_close_to_tell": 1}, "mean_difference": -0.0383, "mean_absolute_difference_as_percent_of_the_mean_size": 4.1, "mean_absolute_difference_in_changes_between_atoms_as_percent_of_their_mean_size": 3.3}, "PBEsol against HSE06": {"on_each_atom's_sign": {"agree": 6, "disagree": 0}, "on_each_pair's_order": {"agree": 14, "disagree": 0, "too_close_to_tell": 1}, "mean_difference": -0.0517, "mean_absolute_difference_as_percent_of_the_mean_size": 8.0, "mean_absolute_difference_in_changes_between_atoms_as_percent_of_their_mean_size": 7.6}}, "median minutes for one hole on 32 CPUs, with each functional starting from the last one's orbitals": {"PBEsol": 2.7, "r²SCAN": 3.3, "HSE06": 18.3}, "run_times": ["single points of the ground state in VASP, in PBEsol, then r²SCAN, then HSE06, 3 runs (282 to 283 atoms): 1,246 to 1,874 s each on 32 vCPUs (AMD EPYC, Intel Xeon).", "single points with a core hole in VASP, in PBEsol, then r²SCAN, then HSE06, 16 runs (282 to 283 atoms): 1,080 to 2,195 s each on 32 vCPUs (AMD EPYC, Intel Xeon)."]}